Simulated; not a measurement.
{"formula": "Nb3Br8", "space_group": "R-3m", "property": "the electronic and static permittivities, Born charges and optical vibrations at Γ", "method": {"name": "the dielectric response, starting from the crystal as relaxed in BLYP", "program": "our DFT code", "run_in": "BLYP", "as_run": ["Our DFT code calculated the response to a field and the vibrations at Γ by perturbation theory in BLYP, for the relaxed crystal, in its magnetic order."], "by_quantity": ["birefringence: BLYP, of the electrons alone, at long wavelengths; in size", "refractive index: BLYP, of the electrons alone, at long wavelengths"], "in_general": "Perturbation theory gives the electronic permittivity and, except in most magnets, the Born charges. Where it can't take the ground state's functional, another stands in. Harmonic vibrations give the ions' part. Against measurements, r²SCAN's electronic permittivity was typically 5% off (HSE06's 2%), at worst 31% high or 66% low, and the top frequency 3%. Across 120 crystals, r²SCAN's static permittivity was typically 4% off below 20, and 21% above. Our DFT code gives the electrons' response and force constants. A repeat uses VASP. Our own scripts take slopes where runs give only forces or Berry phases, impose symmetry and sum rules, find the modes, and apply Gonze and Lee's formulas.", "caveats": ["In our tests r²SCAN's ε∞ was 7% above measurement in GaAs, but 29% in Cu₂O, whose band edge has d states."]}, "notes": ["Our DFT code calculated the response to a field and the vibrations at Γ by perturbation theory in BLYP, for the relaxed crystal, in its magnetic order."], "caution": "Some of these results are doubtful; see the notes after them.", "structure": {"cell": {"a": 7.323, "c": 72.672}, "sites": [["Nb", "18h", 0.1338, 0.8662, 0.4134], ["Br", "6c", 0, 0, 0.2335], ["Br", "6c", 0, 0, 0.3856], ["Br", "18h", 0.1658, 0.8342, 0.9398], ["Br", "18h", 0.1636, 0.8364, 0.562]], "relaxed_in": "BLYP", "starting_structure": "a measured one from the Crystallography Open Database"}, "values": {"electronic_permittivity": 3.75, "static_permittivity": 5.1, "refractive_index": 1.936, "birefringence": 0.875, "lowest_optical_vibration_at_Γ_in_cm⁻¹": 1, "highest_vibration_at_Γ_without_the_longitudinal_shift_in_cm⁻¹": 278, "highest_vibration_at_Γ_with_the_longitudinal_shift_in_cm⁻¹": 278}, "notes_on_the_results": {"notes": ["Electronic permittivity ε∞, with the ions held: 4.77 in the plane of a and b and 1.71 along c, with a mean of 3.75. Well below the gap and above the vibrations, the mean gives a refractive index of 1.936, and the birefringence is 0.875, with the lower index for a field along c. In BLYP, whose gaps are usually too narrow, the least direct gap is only 0.38 eV, so the index and the figures that follow from it may be too large. In our tests r²SCAN's ε∞ was 7% above measurement in GaAs, but 29% in Cu₂O, whose band edge has d states.", "Born charges in e, as means over directions: Nb +2.06 (principal values +0.43, +1.95 and +3.78), Br1 −1.02 (principal values −1.47, −1.47 and −0.13), Br2 −0.08, Br3 −1.19 (principal values −2.95, −0.42 and −0.19), Br4 −0.50 (principal values −1.16, −0.44 and +0.10).", "Static permittivity, with the ions free and the cell held: 6.77 in the plane of a and b and 1.74 along c, with a mean of 5.09. Of the 1.34 that the ions add to the mean, 0.49 comes from the vibration at 153 cm⁻¹ (kinetic energy 87% Br and 13% Nb), 0.41 from that at 174 cm⁻¹ (53% Nb and 47% Br) and 0.17 from that at 137 cm⁻¹ (86% Br and 14% Nb). The lowest vibration that adds 0.1 or more is at 59 cm⁻¹ (99% Br), and adds 0.10. The polar vibrations' mean frequency, weighted by what each adds and taken over inverse squares, is 125 cm⁻¹.", "Optical vibrations at Γ, without the longitudinal shift, run from 1 to 278 cm⁻¹, and number 63. The lowest one's kinetic energy is 70% Br and 30% Nb, and the highest one's 60% Nb and 40% Br. With the field that a long polar wave brings, the highest frequency in any direction is 278 cm⁻¹.", "The lowest frequency is too near zero to tell whether the crystal would distort, since for such a vibration a real one under 20 cm⁻¹ can't be told from an imaginary one."], "on_the_method": {"caveats": ["In BLYP, whose gaps are usually too narrow, the least direct gap is only 0.38 eV, so the index and the figures that follow from it may be too large.", "The lowest frequency is too near zero to tell whether the crystal would distort, since for such a vibration a real one under 20 cm⁻¹ can't be told from an imaginary one.", "Its layers, chains or molecules are all but unbound in this functional, so its volume probably depends on where the relaxation stopped."]}}, "run_times": {"this_calculation": ["Our DFT code, BLYP DFPT Γ-point phonons, permittivity and Born charges with their ground state (22 atoms, 49 k-points, 192-point k-mesh for the field's response in a reduced basis, spin-polarised, cell with vacuum): 75 min on 32 vCPUs (AMD EPYC)."]}}